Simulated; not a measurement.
{"property": "capture of carriers at a defect's level", "host": "monoclinic HfO₂", "formula": "HfO2", "space_group": "P2_1/c", "defect": "Al on a site of Hf next to an interstitial Cu", "symbol": "Al_Hf–Cu_i", "level": "(+3/+2)", "series": ["Capture at the levels of Al_Hf–Cu_i in monoclinic HfO₂", "Capture at the (+3/+2) level of Al_Hf in monoclinic HfO₂, alone and with a neighbouring defect", "Capture at the (+3/+2) level of Cu_i in monoclinic HfO₂, alone and with a neighbouring defect"], "method": "Every value is calculated by DFT, and not measured, in our plane-wave PAW DFT code. Each is under its method's name: the screened hybrid HSE06; DD-r²SCAN, which is r²SCAN with a share of 1/ε∞ = 0.22 of unscreened exact exchange; the middle-range hybrid HISS; or plain r²SCAN, whose gap is too narrow. The cell has 144 sites, on r²SCAN's lattice, with one mean-value k-point and smooth cutoffs centred on 510 eV (HSE06 and HISS) and 540 eV (DD-r²SCAN and r²SCAN). Each charge's start came from a search of many sites, shapes and spins in r²SCAN and HSE06, on an earlier build. HSE06 relaxed those starts. To find two states that a downhill path joins, one charge's structure is then given the other charge and relaxed. Each method relaxed both states at those spins, and followed each along the line through the minima, with closed shells kept unpolarised. Lower electronic states were searched for at both minima's structures, and not at the other points. The points take a looser SCF tolerance than the default, which moved a test's energy by under 0.2 meV. Where the carrier leaves its orbital on the defect, the difference of the two curves is extended as a straight line. Levels have Kumagai and Oba's correction (Phys. Rev. B 89, 195205), and count from that method's own band edges. The ions beyond the cell are added, as a second vibration that a point charge displaces, to the relaxation energies, Huang–Rhys factors, light, barriers and cross-sections. Cross-sections follow Alkauskas, Yan and Van de Walle (Phys. Rev. B 90, 075202), on each method's anharmonic curves. All take HSE06's electron–phonon coupling with the bands within 26 meV of the edge, uncorrected for the cell's charge, and a point charge's Sommerfeld factor at HSE06's harmonic mean mass. That analysis is by our own code. There is no spin–orbit coupling, dispersion term, vibrational entropy or narrowing of the gap by vibrations.", "lab_check": {"result": "This kind missed most of the marks that were set before it was compared with measurements. Only its levels passed. The figures are HSE06's, mostly for Si, Ge and GaN, and no gate oxide or silicon nitride was checked.", "levels": "Passed in HSE06 and DD-r²SCAN, and missed in the other two. 55 of 57 were found, and missed by 0.13 eV on average (10% of the gap), and by up to 0.67. DD-r²SCAN's missed by 0.13, HISS's by 0.18 and r²SCAN's by 0.28. Differences within a host missed by 0.14 eV, which is 90% of their mean size, though those over 0.2 eV had the right sign in 93% of pairs. The only three in oxides (Ga₂O₃ and ZnO) were all about 0.4 eV too shallow (34 to 71% of their depth). HSE06's gaps of GaN and AlN are 8% too narrow, and the other hybrids' 5 to 16% too wide. Oxides' gaps may be further off.", "relaxation_energies": "Missed. 20 were too large by 0.17 eV on average (53% of the measured mean), as an offset and not a factor, and the other hybrids' were larger still. In GaN about 0.07 eV of that comes from how the measured ones are defined. Changes within a host were good to 28%, and those over 0.1 eV had the right sign in 96% of pairs. Ten phonon energies were 37% too low, largely as they leave out the ions beyond the cell.", "light": "Missed. All 16 energies were too low, by 0.45 eV on average (17%; DD-r²SCAN's missed by 12% and HISS's by 11%) and by up to 1.3 in ZnO, though changes over 0.2 eV within a host all had the right sign. Ten widths in GaN were within 11% on average, but their order was unreliable.", "cross_sections": "Missed badly. 30 of 44 got a value. The 16 that release under three times their relaxation energy were off by a median factor of 10, and by up to 10⁵. The other 14 were off by a median factor of about 6,000, and by up to 10¹⁰ or more, nearly all too low, as were all 7 at attractive centres.", "barriers": "Missed. The cross-sections' own had a value for only 11, which missed by 0.02 eV on average, or as much as their size. Of the 16 classical barriers on the curves, 8 were under 0.1 eV, and the rest were 0.12 to 2.3 eV. So a high barrier or a small cross-section here doesn't show that the real capture is slow."}, "known_error": "A random sample, of 69 levels of 25 defects, was repeated in HSE06 in a cell about twice as large, at one k-point. In gaps over 2 eV the levels moved by 0.3% of the gap on average, the relaxation energies by 1.5% of their mean and the barriers by 5% of theirs. In narrower gaps those were 1.3%, 7% and 27%, the last mostly in a few cases. Cross-sections typically moved under twofold, but at worst by over 10⁵ (in Ge). By the later, fuller set of those repeats, about one in nine distances between the minima, and one in seven Huang–Rhys factors, moved by 10% or more. Searching 26 crossings in all coordinates changed their barriers by about 20% of their mean, and lowered 5 by over 0.1 eV. In a small cell, VASP's HSE06 repeated 172 sums of the two relaxation energies to 0.3% of their mean in the wider gaps, and to 0.5% in the narrower. In one more it ended in another electronic state, and was 55% higher. A barrier that rests on an extended curve is rough. Searching 61 defects again, with three times the random moves, found a lower state at 7 of their 183 stable charges (4%).", "definitions": "Q is the mass-weighted distance along the straight line from the higher charge's minimum (x = 0) to the lower's (x = 1). A charge's relaxation energy is its energy at the other's structure above its own minimum. Its phonon energy is from the cell's curvature along Q about that minimum, and its Huang–Rhys factor counts the phonons in its relaxation. A barrier on the curves is the least classical energy at which the two states meet, with the carrier at its band's edge. Tunnelling or a crossing off the line can make a real activation energy far lower, and a repulsive centre's field adds to it. Marcus's is (released − λ)²/4λ, for the mean relaxation energy λ, where the two are within twofold. A capture is inverted if it releases more than the final charge's relaxation energy. Light's energies are vertical ones, between the level and that band's edge. They're given where they lie in the gap and both charges keep the carrier on the defect, and don't show that it glows. A width is at half height, for a Gaussian. It takes one vibration along the line for all those in the cell, and so is narrower than they would give wherever soft and stiff ones both take part. A cross-section is for direct capture by many phonons alone, into one final structure, and is the coefficient over √(3kT/m), with the density-of-states mass. It leaves out capture through excited or hydrogen-like states, other vibrations, Auger capture and light, so a real one can be far larger. The carrier is taken to be in its band, though many oxides trap holes by themselves. A host's atom between the sites, with an empty site beside it, has sometimes just swung aside by about 1 Å, with its bonds whole. A small v is a vacancy.", "notes_with_values_in_HSE06_unless_they_name_another_method": ["In this host HSE06 traps a hole with no defect, about 0.11 eV from its band's edge. So a defect binds one only by as much as its level is deeper than that.", "Some of these results are doubtful; see the notes after them."], "band_gap_eV": {"HSE06": 5.72, "DD-r²SCAN": 6.58, "HISS": 6.58, "r²SCAN": 4.59}, "level_above_valence_band_eV": {"HSE06": 0.22, "DD-r²SCAN": 0.69, "HISS": 0.67, "r²SCAN": -0.34}, "distance_between_the_minima_u½Å": {"HSE06": 3.08, "DD-r²SCAN": 3.19, "HISS": 3.48, "r²SCAN": 2.59}, "longest_move_of_an_atom_Å": {"HSE06": 0.24, "DD-r²SCAN": 0.22, "HISS": 0.28, "r²SCAN": 0.2}, "part_of_each_relaxation_energy_from_ions_beyond_the_cell_eV": 0.28, "states": [{"charge": 3, "net_spin_μB": 1, "structure_in_HSE06": "One Al lies 0.49 Å from a 7-fold site of Hf, with 6 O at 1.84 to 2.17 Å and 1 Cu at 2.53 Å. One Cu lies between the sites, with 5 O at 1.79 to 2.36 Å, 1 Al at 2.53 Å and 1 Hf at 2.68 Å. Those two atoms are 2.53 Å apart.", "relaxation_is_a_rough_one_from_an_extended_curve_in": "HSE06, DD-r²SCAN and r²SCAN", "relaxation_energy_eV": {"HSE06": 1.04, "DD-r²SCAN": 1.19, "HISS": 1.3, "r²SCAN": 0.84}, "phonon_energy_meV": {"HSE06": 27, "DD-r²SCAN": 28, "HISS": 27, "r²SCAN": 24}, "Huang_Rhys_factor": {"HSE06": 31.0, "DD-r²SCAN": 36.0, "HISS": 41.0, "r²SCAN": 27.0}}, {"charge": 2, "net_spin_μB": 0, "structure_in_HSE06": "One Al lies 0.50 Å from a 7-fold site of Hf, with 6 O at 1.84 to 2.18 Å and 1 Cu at 2.52 Å. One Cu lies between the sites, with 4 O at 1.79 to 1.83 Å, 1 Al at 2.52 Å and 1 Hf at 2.67 Å. Those two atoms are 2.52 Å apart.", "relaxation_energy_eV": {"HSE06": 1.29, "DD-r²SCAN": 1.36, "HISS": 1.44, "r²SCAN": 1.0}, "phonon_energy_meV": {"HSE06": 30, "DD-r²SCAN": 31, "HISS": 29, "r²SCAN": 30}, "Huang_Rhys_factor": {"HSE06": 36.0, "DD-r²SCAN": 39.0, "HISS": 43.0, "r²SCAN": 27.0}}], "electron_capture": {"reaction": "Al_Hf–Cu_i(+3) + e⁻ → Al_Hf–Cu_i(+2)", "centre": "attractive", "energy_released_eV": {"HSE06": 5.5, "DD-r²SCAN": 5.89, "HISS": 5.91, "r²SCAN": 4.93}, "barrier_rests_on_an_extended_curve_in": "HSE06, DD-r²SCAN and r²SCAN", "barrier_on_the_curves_eV": {"HSE06": "over 2.5", "DD-r²SCAN": "over 2.5", "HISS": "over 2.5", "r²SCAN": "over 2.5"}, "Marcus's_barrier_eV": {"HSE06": "over 2.5", "DD-r²SCAN": "over 2.5", "HISS": "over 2.5", "r²SCAN": "over 2.5"}, "emitted_light_eV": {"HSE06": 4.21, "DD-r²SCAN": 4.53, "HISS": 4.47, "r²SCAN": 3.92}, "its_width_at_0_K_eV": {"HSE06": 0.55, "DD-r²SCAN": 0.56, "HISS": 0.56, "r²SCAN": 0.52}, "doubts_on_the_cross_section": "In HSE06 the capture releases over three times its relaxation energy, where one vibration gives far too little, and other routes usually take over. An attractive centre often captures much faster through its hydrogen-like states.", "direct_multiphonon_cross_section_at_300_K_cm²": {"HSE06": "under 1e-24", "DD-r²SCAN": "under 1e-24", "HISS": "under 1e-24", "r²SCAN": "under 1e-24"}, "in_HSE06": {"coupling_eV_per_u½Å": 0.0063, "coupling_taken_at": "Al_Hf–Cu_i(+3)", "Sommerfeld_factor_at_300_K": 31.0}}, "hole_capture": {"reaction": "Al_Hf–Cu_i(+2) + h⁺ → Al_Hf–Cu_i(+3)", "centre": "repulsive", "energy_released_eV": {"HSE06": 0.22, "DD-r²SCAN": 0.69, "HISS": 0.67, "r²SCAN": -0.34}, "barrier_rests_on_an_extended_curve_in": "DD-r²SCAN and r²SCAN", "barrier_on_the_curves_eV": {"DD-r²SCAN": 0.06, "HISS": 0.09}, "Marcus's_barrier_eV": {"HSE06": 0.19, "DD-r²SCAN": 0.07, "HISS": 0.09, "r²SCAN": 0.43}, "absorbed_light_that_frees_the_carrier_eV": {"HSE06": 1.51, "DD-r²SCAN": 2.05, "HISS": 2.1, "r²SCAN": 0.66}, "doubts_on_the_cross_section": "A point charge overstates the repulsion of so heavy or weakly screened a carrier.", "direct_multiphonon_cross_section_at_300_K_cm²": {"HSE06": 5.7e-23, "DD-r²SCAN": 1e-20, "HISS": 3.4e-21, "r²SCAN": "under 1e-24"}, "its_range_among_the_hybrids_in_decades": 2.2, "in_HSE06": {"coupling_eV_per_u½Å": 0.019, "coupling_taken_at": "Al_Hf–Cu_i(+3)", "Sommerfeld_factor_at_300_K": 6.9e-06, "coefficient_at_300_K_cm³_per_s": 3.8e-16, "cross_section_cm²": {"150 K": "under 1e-24", "450 K": 1.8e-21}, "its_activation_energy_near_300_K_eV": 0.25}}, "agreement_between_methods": {"the_level_lies": {"in the gap's lower half": "HSE06, DD-r²SCAN and HISS", "outside the gap": "r²SCAN"}, "the_lower_barrier_on_the_curves_is": {"the hole's": "HSE06, DD-r²SCAN, HISS and r²SCAN"}, "the_electron's_capture_is": {"inverted": "HSE06, DD-r²SCAN, HISS and r²SCAN"}, "the_hole's_capture_is": {"not inverted": "HSE06, DD-r²SCAN, HISS and r²SCAN"}, "range_of_λ_among_the_hybrids_as_percent_of_its_mean": 17}, "atoms_in_HSE06": {"orbital_that_takes_the_carrier": "By Löwdin's projections at x = 0.5 and one k-point, which can make like atoms differ, it has 58% on O9 (mostly p), 11% on O10 (mostly p) and 9% on O8 (mostly p), and 4% on the half of the atoms that is furthest from the defect.", "bonds_and_near_distances_that_change_most_Å_from_+3_to_+2": ["Hf3–O8 2.711 → 2.419", "O8–Al1 2.025 → 2.185", "O9–Hf2 2.203 → 2.051", "Hf4–O8 2.237 → 2.158", "Hf5–O1 2.349 → 2.272", "Hf7–O9 2.131 → 2.061"], "columns": "atom | place at x = 0, in Å from the defect's middle | move to x = 1, in Å | moments at x = 0 and 1, in μB | Bader charges likewise", "nearest_atoms": ["Al1 | 0.81 0.05 -0.97 | -0.02 0.01 -0.01 | 0.00 0.00 | 2.59 2.58", "Cu1 | -0.81 -0.05 0.97 | -0.02 0.00 -0.01 | 0.00 0.00 | 1.28 1.27", "O1 | -0.31 1.49 0.21 | -0.07 0.00 -0.04 | 0.03 0.00 | -1.23 -1.24", "O2 | -1.41 -1.58 1.74 | -0.01 0.00 0.00 | 0.00 0.00 | -1.24 -1.24", "O3 | -0.91 -0.82 -0.68 | -0.01 -0.01 -0.01 | 0.00 0.00 | -1.30 -1.31", "O4 | -0.94 0.76 2.61 | 0.00 -0.01 -0.01 | 0.00 0.00 | -1.24 -1.24", "O5 | -0.03 0.78 -2.45 | -0.02 0.00 -0.01 | 0.00 0.00 | -1.46 -1.46", "O6 | 1.74 -1.33 -1.77 | -0.01 0.01 0.01 | 0.00 0.00 | -1.49 -1.50", "O7 | 2.18 1.24 -1.41 | -0.01 -0.02 -0.02 | 0.01 0.00 | -1.49 -1.51", "O8 | 1.40 -0.87 0.73 | -0.07 -0.22 0.06 | 0.10 0.00 | -1.43 -1.46", "Hf1 | -2.90 -0.23 2.65 | 0.00 0.00 0.00 | 0.00 0.00 | 2.74 2.74", "O9 | 2.05 1.43 1.31 | -0.10 0.00 -0.01 | 0.69 0.00 | -0.89 -1.36", "Hf2 | 0.29 2.47 2.13 | 0.06 -0.04 -0.02 | 0.01 0.00 | 2.78 2.77", "Hf3 | 0.26 -2.89 2.12 | 0.05 0.04 -0.03 | 0.00 0.00 | 2.75 2.76", "Hf4 | 2.88 -2.32 -0.10 | -0.01 0.00 0.01 | 0.00 0.00 | 2.78 2.78", "Hf5 | -2.25 2.79 -0.10 | 0.01 0.00 0.01 | 0.00 0.00 | 2.78 2.77", "Hf6 | 2.93 2.79 -0.15 | -0.05 -0.05 0.08 | 0.00 0.00 | 2.78 2.79", "Hf7 | 2.50 -0.24 2.55 | -0.04 0.07 -0.06 | 0.00 0.00 | 2.77 2.77", "O10 | 3.60 3.40 1.80 | 0.09 0.11 -0.02 | 0.10 0.00 | -1.30 -1.35"]}, "curves_in_HSE06": {"columns": "x | Q in u½Å | the cell's energy in eV above its own minimum, of Al_Hf–Cu_i(+3) | of Al_Hf–Cu_i(+2). Brackets mark a point that the curve leaves out, as one charge's electrons are changing their state there or before it, and a dash one that wasn't obtained.", "points": ["-1.68 | -5.19 | 2.605 | (6.261)", "-1.25 | -3.84 | 1.406 | 4.599", "-0.83 | -2.54 | 0.607 | 3.180", "-0.41 | -1.27 | 0.148 | 1.965", "0.00 | 0.00 | 0.000 | 1.001", "0.25 | 0.77 | 0.052 | 0.568", "0.50 | 1.54 | 0.202 | 0.255", "0.75 | 2.31 | 0.433 | 0.065", "1.00 | 3.08 | (0.578) | 0.000", "1.37 | 4.22 | (0.726) | 0.147", "1.74 | 5.37 | (1.173) | 0.614", "2.11 | 6.49 | (1.954) | 1.420", "2.47 | 7.61 | (3.134) | 2.630"]}, "host_crystal": {"primitive_cell_Å": ["5.1136 0.0000 -0.0068", "0.0000 5.1816 0.0000", "-0.8647 0.0000 5.2237"], "supercell_matrix": [[-1, 2, -1], [1, 2, 1], [2, -1, -1]], "nearest_image_Å": 12.4, "means_over_directions_in_r²SCAN": {"optical_permittivity": 4.55, "static_permittivity": 17.6, "mean_longitudinal_optical_phonon_meV": 83}, "masses_of_one_band_and_valley_in_HSE06": {"electron": {"density_of_states": 1.6, "harmonic_mean": 1.3}, "hole": {"density_of_states": 3.1, "harmonic_mean": 2.7}}}, "notes_on_the_results": {"notes_with_values_in_HSE06_unless_they_name_another_method": ["In r²SCAN the level lies outside the gap, so one of the two charges would give up its carrier to a band.", "With no defect, this host traps two holes in HSE06 as an O–O bond, and this level is little deeper than that, if at all. "]}, "run_times": ["HSE06 relaxation and search for lower electronic states in our DFT code, 3 runs (145 atoms): 33 to 56 s each on one H100.", "HSE06 in our DFT code: both charges' relaxations, the points of both curves, and the searches for lower electronic states (145 atoms): 286 s on one H100.", "HSE06 relaxation of the perfect supercell, and band edges in the primitive cell, in our DFT code (144 atoms): 19 s on one H200.", "HSE06 electron–phonon couplings with the band edges in our DFT code (145 atoms): 118 s on one H100.", "DD-r²SCAN in our DFT code: both charges' relaxations, the points of both curves, and the searches for lower electronic states (145 atoms): 360 s on one H100.", "DD-r²SCAN relaxation of the perfect supercell, and band edges in the primitive cell, in our DFT code (144 atoms): 17 s on one H200.", "HISS in our DFT code: both charges' relaxations, the points of both curves, and the searches for lower electronic states (145 atoms): 390 s on one H100.", "HISS relaxation of the perfect supercell, and band edges in the primitive cell, in our DFT code (144 atoms): 49 s on one H200.", "r²SCAN in our DFT code: both charges' relaxations, the points of both curves, and the searches for lower electronic states (145 atoms): 2,068 s on 32 vCPUs (AMD EPYC 9755).", "r²SCAN relaxation of the perfect supercell, and band edges in the primitive cell, in our DFT code (144 atoms): 20 s on 32 vCPUs (AMD EPYC)."]}